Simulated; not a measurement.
{"formula": "CsMnNpCl6", "space_group": "Imma", "property": "Bader charges", "method": {"name": "r²SCAN+U (U = 1.7 eV on Mn and 1 eV on Np), with Bader's analysis of the density", "program": "our DFT code", "known_error": "In our tests on over 100 crystals, our DFT code's and VASP's mean charges of an element differed by 0.01 e in the median, and by about 0.3 e at most, in perchlorates, where our DFT code's match a calculation with all the electrons."}, "notes": ["A Bader charge is not an oxidation state: in a salt it's usually smaller, and in an alloy it also counts how the atoms share the space.", "Our own script averages the atoms' charges, and gives any maximum of the density on a bond between two like atoms of a non-metal or metalloid to those atoms.", "The values leave out spin–orbit coupling.", "The remaining notes are on the crystal's structure and ground state.", "The ground state's moments on neptunium are the spins alone, without the orbital moments that spin–orbit coupling brings. The real moments on neptunium, and their order, may be quite different, or they may vanish.", "In our tests on five chlorides and bromides, the gap in r²SCAN with a U was up to 1.5 eV too narrow.", "With spin–orbit coupling a gap in r²SCAN+U is usually too narrow, so it needn't be nearer the real one than the gap without.", "r²SCAN+U can choose the wrong magnetic order, or give one to a crystal that really has none."], "caution": "The crystal's structure or ground state is in some doubt; see the notes after the results.", "values": {"mean_charges_e": {"Cs": 0.92, "Mn": 1.47, "Np": 2.13, "Cl": -0.75}, "mean_basin_volumes_Å3": {"Cs": 42.7, "Mn": 11.2, "Np": 21.5, "Cl": 33.8}}, "structure": {"cell": {"a": 9.446, "b": 10.004, "c": 13.713}, "sites": [["Cs", "4e", 0, 0.25, 0.5385], ["Mn", "4c", 0.25, 0.25, 0.25], ["Np", "4a", 0, 0, 0], ["Cl", "4e", 0, 0.25, 0.2885], ["Cl", "4e", 0, 0.25, 0.9106], ["Cl", "16j", 0.2253, 0.0668, 0.1175]], "relaxed_in": "r²SCAN+U (U = 1.7 eV on Mn and 1 eV on Np)", "starting_structure": "a calculated one from the Alexandria database"}, "ground_state": {"method": "r²SCAN+U", "program": "our DFT code", "energy_above_hull_meV_per_atom": 92, "magnetic_order": "antiferromagnetic"}, "notes_on_the_results": {"notes": ["The basins leave out 14% of the cell, where the density is under 0.001 electrons per bohr³.", "The remaining notes are on the crystal's structure and ground state.", "The ground state's band edges weren't searched for again with spin–orbit coupling, so its gap with that may be too wide."]}, "run_times": {"this_property": ["Our DFT code, r²SCAN+U single point with Bader charges (36 atoms, 36 k-points, spin-polarised): 8.1 min on 16 vCPUs (Intel Xeon)."]}}